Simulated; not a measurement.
{"formula": "Pd3P", "space_group": "Pnma", "property": "Bader charges", "method": {"name": "r²SCAN, with Bader's analysis of the density", "program": "our DFT code", "known_error": "In our tests on over 100 crystals, our DFT code's and VASP's mean charges of an element differed by 0.01 e in the median, and by about 0.3 e at most, in perchlorates, where our DFT code's match a calculation with all the electrons."}, "notes": ["A Bader charge is not an oxidation state: in a salt it's usually smaller, and in an alloy it also counts how the atoms share the space.", "Our own script averages the atoms' charges, and gives any maximum of the density on a bond between two like atoms of a non-metal or metalloid to those atoms.", "Electrons between the atoms, as in an electride, count as an atom's unless the density has a maximum there."], "caution": "The crystal's structure or ground state is in some doubt; see the notes after the results.", "values": {"mean_charges_e": {"Pd": -0.02, "P": 0.06}, "mean_basin_volumes_Å3": {"Pd": 15.6, "P": 11.8}}, "structure": {"cell": {"a": 6.034, "b": 7.455, "c": 5.21}, "sites": [["Pd", "4c", 0.0277, 0.25, 0.1299], ["Pd", "8d", 0.1729, 0.0632, 0.6637], ["P", "4c", 0.3812, 0.25, 0.959]], "relaxed_in": "r²SCAN", "starting_structure": "a measured one from the Crystallography Open Database"}, "ground_state": {"method": "r²SCAN", "program": "our DFT code", "energy_above_hull_meV_per_atom": 0, "magnetic_order": "none"}, "notes_on_the_results": {"notes": ["The remaining notes are on the crystal's structure and ground state.", "Learned potentials relaxed some other structures of this formula and put them higher, and DFT didn't calculate them, so one may still be lower."]}, "run_times": {"this_property": ["Our DFT code, r²SCAN single point with Bader charges (16 atoms, 420 k-points): 22 s on 16 vCPUs (AMD EPYC)."]}}